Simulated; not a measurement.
{"formula": "SrAuIn", "space_group": "Pnma", "property": "surface energy and work function", "of": {"face": "(0 0 1)", "termination": "Sr, with Au at 0.57 Å beneath it as cut"}, "method": {"name": "r²SCAN on a slab", "program": "dft", "known_error": "In our r²SCAN tests, work functions were 0.2 eV too low on average and up to 0.7 (37 faces of 16 crystals), and five elements' mean surface energies within 21% of measurement; compounds' are untested."}, "notes": ["The surface stress is rough: in our test on one face of a metal, it went from 0.8 to 1.9 N/m with the mesh and the thickness.", "The cut breaks 16.2 Sr–In (3.41 to 3.50 Å), 10.8 Sr–Au (3.29 Å) and 5.4 Au–In (2.88 Å) bonds per nm², for the two new faces together.", "The slab is bare and stoichiometric. A learned potential (PET-OMat) chose its cut and starting positions, from which r²SCAN relaxed it. A reconstruction may have been missed, and no other thickness was tried.", "The values leave out spin–orbit coupling."], "values": {"surface_energy_J_per_m2": 0.82, "work_function_eV": 2.68, "tensile_surface_stress_averaged_over_directions_N_per_m": 0.9, "outer_atoms_move_out_from_slab_middle_A": {"Sr": 0.01}}, "structure": {"cell": {"a": 7.728, "b": 4.798, "c": 8.504}, "sites": [["Sr", "4c", 0.0256, 0.25, 0.1831], ["Au", "4c", 0.2834, 0.25, 0.884], ["In", "4c", 0.1548, 0.25, 0.5663]], "relaxed_in": "r²SCAN", "starting_structure": "a calculated one from the Materials Project", "slab": {"atoms": 24, "thickness_A": 17.0, "surface_cell": {"a": 4.8, "b": 7.73, "gamma": 90.0}}}, "ground_state": {"method": "r²SCAN", "program": "dft", "energy_above_hull_meV_per_atom": 0, "magnetic_order": "none"}, "notes_on_the_results": {"notes": ["Another cut of this face gives 0.85 J/m²."]}, "run_times": {"this_property": ["The learned potential PET-OMat, first guess at the structure, which DFT may not use (12 atoms): 8 s on 4 vCPUs (Intel Xeon).", "The learned potential PET-OMat, screening and relaxations of candidate slabs, 3 runs (at most 112 atoms): from 47 s (1 face) to 2.9 min (14 faces) on 16 vCPUs, summing to 4.5 min.", "r²SCAN relaxation in a fixed cell, 4 runs (24 atoms, cell with vacuum): from 38 s (40 k-points, 4 steps) to 69 s (40 k-points, 5 steps) on 16 vCPUs (AMD EPYC), summing to 3.5 min.", "r²SCAN single point, 7 runs: from 24 s (12 atoms, 672 k-points) to 89 s (24 atoms, 84 k-points, cell with vacuum) on 16 vCPUs (AMD EPYC), summing to 4.9 min.", "Together these used 3.4 vCPU-hours.", "These runs were for 4 cuts of its faces together."]}}